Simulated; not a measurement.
{"formula": "GdHBrCl", "space_group": "P-6m2", "property": "magnetic ground state among collinear orders", "method": {"name": "r²SCAN+rVV10", "program": "dft", "known_error": "On compounds whose moments are Gd's in our tests, it told rightly whether a magnet has a net moment or is an antiferromagnet in 74 of 88, and gave a net moment to 14 of the 68 antiferromagnets. Its competing phases and elements may have used any of our builds. Put on one zero, their energies agreed within 0.13 meV per atom in nine of ten, but about one magnetic run in fifty ended in another state."}, "notes": ["The moments are spins alone, and a site's is that within a sphere whose radius is about 0.4 of its atom's shortest bond.", "A label such as Gd1 counts that element's sites, in the structure's order.", "The gap of a halide in r²SCAN+rVV10 is typically 25 to 35% too narrow, by our tests.", "The nearest spins form triangles, whose three spins can't all be opposed. So a non-collinear order, which this search leaves out, may be lower."], "caution": "Some of these results are doubtful; see the notes after them.", "structure": {"cell": {"a": 3.823, "c": 13.455}, "sites": [["Gd", "1a", 0, 0, 0], ["Gd", "1b", 0, 0, 0.5], ["H", "1c", "1/3", "2/3", 0], ["H", "1f", "2/3", "1/3", 0.5], ["Br", "2h", "1/3", "2/3", 0.3564], ["Cl", "2i", "2/3", "1/3", 0.1297]], "relaxed_in": "r²SCAN+rVV10", "starting_structure": "a calculated one from the Open Quantum Materials Database"}, "values": {"magnetic_order": "antiferromagnetic", "kind_of_order_is_decided_in_this_method": true, "net_moment_μB_per_formula_unit": 0.0, "site_moments_μB": {"Gd1": [6.84, -6.84], "Gd2": [6.84, -6.84]}, "list_of_orders": [{"order": "the ground state's order (spins opposed in 2/3 of the Gd1–Gd1 pairs at 3.82 Å, 2/3 of the Gd2–Gd2 pairs at 3.82 Å and none of the Gd1–Gd2 pairs at 6.73 Å)", "energy_meV_per_magnetic_atom": -3.3}, {"order": "spins opposed in 2/3 of the Gd1–Gd1 pairs at 3.82 Å, 2/3 of the Gd2–Gd2 pairs at 3.82 Å and half of the Gd1–Gd2 pairs at 6.73 Å", "energy_meV_per_magnetic_atom": -3.3}, {"order": "spins opposed in 2/3 of the Gd1–Gd1 pairs at 3.82 Å, 2/3 of the Gd2–Gd2 pairs at 3.82 Å and all of the Gd1–Gd2 pairs at 6.73 Å", "energy_meV_per_magnetic_atom": -3.3}, {"order": "parallel spins", "energy_meV_per_magnetic_atom": 0}]}, "ground_state": {"method": "r²SCAN+rVV10", "program": "dft", "energy_above_hull_meV_per_atom": 1}, "notes_on_the_results": {"notes": ["By their coarse meshes of k-points, the list's energies can be several meV off.", "Spins are opposed in 2/3 of the Gd1–Gd1 pairs at 3.82 Å and in 2/3 of the Gd2–Gd2 pairs at 3.82 Å. The spins form alternating (100) layers, 3.3 Å apart.", "This is the lowest state found from 13 collinear starts. The list's distances and energies, per Gd, are from rougher runs with fewer k-points, on the structure relaxed from parallel spins. With the full k-points, and relaxed only where that promised a gain, this state lies 3.3 meV per Gd below parallel spins. Relaxing this order promised next to no gain, so its structure is the one to which the parallel start relaxed. The list leaves out further states, from −1.8 up."]}}